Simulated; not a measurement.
{"material": "amorphous B₀.₆La₀.₄O₀.₉₁N₀.₃₉ on monolayer WSe₂", "family": "amorphous insulators on monolayer channels", "design": {"channel": "WSe2", "host": "B", "guest": "La", "share": 0.4, "nitrogen": 0.3}, "what": "one cell of amorphous B₀.₆La₀.₄O₀.₉₁N₀.₃₉", "formula": "La20B30N20O45", "method": "Quenched from the melt with the learned potential PET-MAD, which also gave the vibrations, and relaxed with its cell in r²SCAN (our DFT code). The gap with vibrations is from one snapshot, so its difference from the gap at rest is noisy. A gap is at Γ. It passes over one filled level for every 20 anions, and up to as many empty ones that are spread over fewer than ten atoms. The optical permittivity is from r²SCAN in VASP.", "check_against_measurements": {"summary": "This method failed its check, against 20 barriers for holes by photoemission on MoS₂ and WS₂ of one or more layers. A change of insulator was 1.31 eV off (root mean square), where 0.5 was allowed and predicting no change gives 1.28. The values were 1.0 eV off, and the worst, one each of TiO₂ and ZnO, 2.5 eV. Three changes of channel on silica were 0.95 eV off, against 0.57. Six conduction edges by internal photoemission were from 0.4 eV too low to 1.4 eV too high. These figures are from before hydrogen was tethered to the anions in the melt. The channel's gap, which the barrier for electrons subtracts, is unchecked, as are the density, the permittivity and the bonds.", "properties": {}}, "caveats": ["By our own rule, a cell is partly crystallised if its cations' strongest Bragg peak is over half a perfect crystal's. Glassy ones have 0.15 to 0.4 of it, and some lie between.", "The hybrid's gaps of these glasses can miss those of real films by about 2 eV either way. Silica's is 9.9 eV against a measured 8.9 (Afanas'ev and Stesmans, 2000)."], "quench_ps": 14.4, "partly_crystallised": false, "density_g_cm3": 4.488, "optical_permittivity_zz": 3.796, "gap_ev": {"r2scan": 3.707, "hse06": 4.707, "dielectric_dependent_pbe0": 5.578, "dielectric_dependent_pbe0_with_vibrations": 5.499}, "cations": {"B": {"anions_around": 2.933, "median_bond_angstrom": 1.413}, "La": {"anions_around": 7.1, "median_bond_angstrom": 2.541}}, "largest_force_left_ev_angstrom": 0.036, "structure_from_learned_potential": {"lattice_angstrom": [[11.533, 0.0, 0.0], [0.0, 11.533, 0.0], [0.0, 0.0, 11.533]], "sites_fractional": [["N", 0.0826, 0.4327, 0.4847], ["B", 0.6852, 0.6939, 0.6531], ["N", 0.0219, 0.7584, 0.1874], ["N", 0.7481, 0.8904, 0.3511], ["B", 0.7446, 0.4413, 0.4149], ["O", 0.8117, 0.1493, 0.3752], ["La", 0.9499, 0.8078, 0.4032], ["La", 0.4288, 0.5741, 0.8022], ["B", 0.2864, 0.5082, 0.2784], ["La", 0.2176, 0.3746, 0.6445], ["O", 0.5274, 0.1966, 0.297], ["B", 0.5665, 0.3377, 0.6755], ["O", 0.3209, 0.0092, 0.2075], ["La", 0.3169, 0.1871, 0.3339], ["O", 0.4719, 0.2749, 0.1131], ["La", 0.2998, 0.3504, 0.0091], ["B", 0.9711, 0.2282, 0.6885], ["B", 0.5938, 0.1452, 0.7781], ["N", 0.5933, 0.2147, 0.6789], ["La", 0.1523, 0.0094, 0.6269], ["N", 0.6718, 0.7071, 0.2341], ["N", 0.8136, 0.4134, 0.7072], ["La", 0.522, 0.5653, 0.4885], ["O", 0.3378, 0.5453, 0.6201], ["O", 0.6121, 0.0217, 0.7759], ["La", 0.1919, 0.0296, 0.0315], ["O", 0.5716, 0.6975, 0.693], ["N", 0.3869, 0.8073, 0.2612], ["La", 0.8307, 0.0754, 0.2032], ["N", 0.87, 0.644, 0.2925], ["O", 0.7619, 0.8466, 0.9335], ["B", 0.1334, 0.9831, 0.3793], ["N", 0.0183, 0.3144, 0.0097], ["O", 0.6656, 0.5855, 0.0512], ["O", 0.9789, 0.2406, 0.2088], ["O", 0.1934, 0.5721, 0.3514], ["O", 0.426, 0.0763, 0.507], ["B", 0.7488, 0.9296, 0.469], ["La", 0.4698, 0.6241, 0.1453], ["N", 0.1448, 0.0953, 0.4198], ["La", 0.9117, 0.5542, 0.5697], ["B", 0.71, 0.836, 0.2482], ["B", 0.9593, 0.4258, 0.9941], ["N", 0.9645, 0.2884, 0.801], ["B", 0.2783, 0.849, 0.7998], ["B", 0.3139, 0.8933, 0.2146], ["La", 0.6388, 0.1828, 0.4757], ["O", 0.0242, 0.548, 0.7534], ["O", 0.0794, 0.1986, 0.6473], ["O", 0.8543, 0.9297, 0.5312], ["N", 0.8311, 0.7164, 0.0875], ["B", 0.5506, 0.2158, 0.1821], ["O", 0.3604, 0.6972, 0.978], ["O", 0.9766, 0.0011, 0.0545], ["B", 0.158, 0.4613, 0.3941], ["B", 0.3701, 0.1482, 0.5859], ["O", 0.9915, 0.5296, 0.0295], ["O", 0.6567, 0.9717, 0.5337], ["O", 0.0388, 0.1262, 0.9094], ["O", 0.7765, 0.743, 0.7153], ["B", 0.095, 0.8496, 0.2065], ["B", 0.8179, 0.3317, 0.6122], ["O", 0.5536, 0.3835, 0.5655], ["B", 0.416, 0.7967, 0.3722], ["B", 0.4152, 0.7998, 0.9528], ["N", 0.215, 0.5188, 0.8672], ["N", 0.6952, 0.5157, 0.3425], ["N", 0.792, 0.3724, 0.4924], ["O", 0.3953, 0.8441, 0.8398], ["La", 0.8457, 0.6481, 0.8868], ["O", 0.3204, 0.1226, 0.9151], ["La", 0.1558, 0.6627, 0.0375], ["O", 0.0146, 0.7518, 0.8949], ["B", 0.9411, 0.0609, 0.9607], ["B", 0.0105, 0.2438, 0.9064], ["N", 0.433, 0.7712, 0.4816], ["La", 0.8078, 0.953, 0.7325], ["La", 0.9852, 0.2399, 0.4293], ["O", 0.0708, 0.951, 0.2725], ["O", 0.6527, 0.1767, 0.1289], ["B", 0.748, 0.6203, 0.2978], ["O", 0.4584, 0.4758, 0.981], ["B", 0.1176, 0.5375, 0.8122], ["B", 0.0673, 0.8439, 0.841], ["O", 0.1711, 0.2218, 0.1287], ["B", 0.7777, 0.8309, 0.0499], ["N", 0.3377, 0.101, 0.699], ["B", 0.3268, 0.1704, 0.8053], ["O", 0.4016, 0.5322, 0.317], ["O", 0.2722, 0.8373, 0.6804], ["N", 0.8733, 0.2194, 0.6145], ["O", 0.3149, 0.2907, 0.8051], ["B", 0.7182, 0.6635, 0.1204], ["O", 0.2352, 0.39, 0.3266], ["O", 0.5782, 0.186, 0.8898], ["B", 0.9101, 0.7042, 0.1903], ["O", 0.2085, 0.8458, 0.1568], ["O", 0.1586, 0.8846, 0.4448], ["O", 0.0314, 0.7053, 0.5486], ["N", 0.7238, 0.8987, 0.1378], ["La", 0.61, 0.0078, 0.9887], ["O", 0.0116, 0.9126, 0.7605], ["N", 0.1866, 0.8665, 0.8777], ["B", 0.0569, 0.2589, 0.1246], ["O", 0.7119, 0.6408, 0.5508], ["O", 0.4909, 0.8467, 0.0247], ["B", 0.8757, 0.3756, 0.8046], ["O", 0.8574, 0.4253, 0.9176], ["O", 0.3319, 0.2515, 0.5388], ["O", 0.2733, 0.523, 0.154], ["La", 0.4807, 0.9158, 0.6335], ["O", 0.8333, 0.0745, 0.9197], ["La", 0.6189, 0.3618, 0.9675], ["La", 0.2271, 0.6931, 0.5249], ["O", 0.5538, 0.409, 0.7732]]}, "structure_after_r2scan": {"lattice_angstrom": [[11.48, -0.007, 0.119], [-0.007, 11.64, 0.062], [0.119, 0.062, 11.36]], "sites_fractional": [["N", 0.0712, 0.4198, 0.486], ["B", 0.7003, 0.6932, 0.6478], ["N", 0.0154, 0.7625, 0.19], ["N", 0.7485, 0.8873, 0.3513], ["B", 0.7402, 0.4364, 0.4208], ["O", 0.8034, 0.1484, 0.3667], ["La", 0.9437, 0.7948, 0.4132], ["La", 0.4238, 0.5908, 0.8019], ["B", 0.2786, 0.5039, 0.2844], ["La", 0.2227, 0.3798, 0.6367], ["O", 0.5167, 0.2099, 0.2925], ["B", 0.5475, 0.3372, 0.6671], ["O", 0.3171, 0.006, 0.219], ["La", 0.3078, 0.1812, 0.3339], ["O", 0.4894, 0.2868, 0.0995], ["La", 0.3075, 0.3502, 0.0007], ["B", 0.9664, 0.2259, 0.6946], ["B", 0.6001, 0.1505, 0.774], ["N", 0.5763, 0.2164, 0.6734], ["La", 0.1517, 0.0062, 0.6268], ["N", 0.6661, 0.7042, 0.239], ["N", 0.8037, 0.4083, 0.7265], ["La", 0.5311, 0.5717, 0.4937], ["O", 0.3361, 0.5559, 0.6174], ["O", 0.6109, 0.0279, 0.7764], ["La", 0.2166, 0.0265, 0.0247], ["O", 0.5843, 0.6886, 0.6846], ["N", 0.3841, 0.8025, 0.2569], ["La", 0.8374, 0.0667, 0.1973], ["N", 0.8658, 0.6406, 0.2916], ["O", 0.752, 0.8506, 0.9293], ["B", 0.1216, 0.9807, 0.3784], ["N", 0.035, 0.3178, 0.0113], ["O", 0.67, 0.5859, 0.0517], ["O", 0.9883, 0.2294, 0.2072], ["O", 0.1717, 0.5626, 0.3419], ["O", 0.4203, 0.0705, 0.5032], ["B", 0.7528, 0.9369, 0.4656], ["La", 0.4709, 0.6086, 0.1529], ["N", 0.1366, 0.0907, 0.4207], ["La", 0.9193, 0.5425, 0.5766], ["B", 0.7031, 0.8347, 0.2509], ["B", 0.9696, 0.4257, 0.0039], ["N", 0.9717, 0.2927, 0.8036], ["B", 0.2812, 0.8405, 0.7852], ["B", 0.3097, 0.8906, 0.2172], ["La", 0.6287, 0.1863, 0.4681], ["O", 0.0265, 0.5442, 0.7644], ["O", 0.0692, 0.1873, 0.6462], ["O", 0.859, 0.9383, 0.5267], ["N", 0.8258, 0.7253, 0.0878], ["B", 0.5537, 0.2217, 0.1774], ["O", 0.3716, 0.7081, 0.9967], ["O", 0.9996, 0.9968, 0.0475], ["B", 0.1452, 0.453, 0.3929], ["B", 0.3666, 0.1402, 0.5876], ["O", 0.997, 0.5285, 0.0439], ["O", 0.66, 0.9805, 0.5311], ["O", 0.0616, 0.134, 0.9082], ["O", 0.7865, 0.7388, 0.717], ["B", 0.0852, 0.8556, 0.207], ["B", 0.8051, 0.3281, 0.6278], ["O", 0.5354, 0.3818, 0.555], ["B", 0.4303, 0.8007, 0.3643], ["B", 0.3927, 0.8155, 0.9526], ["N", 0.2211, 0.5258, 0.8741], ["N", 0.6934, 0.5083, 0.3428], ["N", 0.7807, 0.3712, 0.5057], ["O", 0.3977, 0.8201, 0.8255], ["La", 0.8536, 0.6497, 0.8915], ["O", 0.3538, 0.1338, 0.9191], ["La", 0.1578, 0.6599, 0.0531], ["O", 0.0239, 0.7498, 0.9041], ["B", 0.9654, 0.0606, 0.9548], ["B", 0.0265, 0.2491, 0.9062], ["N", 0.4531, 0.7767, 0.4745], ["La", 0.8108, 0.9575, 0.7391], ["La", 0.9746, 0.23, 0.4347], ["O", 0.0536, 0.9519, 0.2755], ["O", 0.6521, 0.1644, 0.1343], ["B", 0.7448, 0.6152, 0.3004], ["O", 0.4621, 0.4869, 0.9764], ["B", 0.122, 0.5392, 0.8204], ["B", 0.0725, 0.8416, 0.8438], ["O", 0.1856, 0.2197, 0.1287], ["B", 0.7654, 0.8353, 0.0473], ["N", 0.3399, 0.0915, 0.7032], ["B", 0.3294, 0.167, 0.8044], ["O", 0.3857, 0.5436, 0.3346], ["O", 0.2742, 0.8314, 0.6654], ["N", 0.8628, 0.2185, 0.628], ["O", 0.2887, 0.2797, 0.7987], ["B", 0.7166, 0.665, 0.1227], ["O", 0.2351, 0.387, 0.3359], ["O", 0.6157, 0.1951, 0.8846], ["B", 0.9046, 0.7077, 0.1908], ["O", 0.2022, 0.8495, 0.1617], ["O", 0.1517, 0.8817, 0.4404], ["O", 0.0435, 0.6871, 0.5451], ["N", 0.7058, 0.8987, 0.1364], ["La", 0.5884, 0.0213, 0.9939], ["O", 0.0113, 0.9063, 0.7636], ["N", 0.1943, 0.8665, 0.8691], ["B", 0.0699, 0.2545, 0.1247], ["O", 0.7334, 0.6492, 0.5409], ["O", 0.4147, 0.9099, 0.013], ["B", 0.8794, 0.3749, 0.8165], ["O", 0.8666, 0.4252, 0.9306], ["O", 0.3245, 0.2415, 0.5416], ["O", 0.2789, 0.5119, 0.1572], ["La", 0.4857, 0.9184, 0.6293], ["O", 0.8579, 0.0718, 0.9129], ["La", 0.628, 0.3784, 0.9462], ["La", 0.2392, 0.6959, 0.4982], ["O", 0.5313, 0.4094, 0.7641]]}, "run_times": ["r²SCAN and HSE06 on the channel in our DFT code, 2 runs (3 to 12 atoms): 24 to 45 s each on 16 vCPUs (AMD EPYC, Intel Xeon).", "melt, quench and vibrations of the glass with PET-MAD, 6 runs (115 atoms): 1,435 to 3,580 s each on 4 vCPUs (AMD EPYC, Intel Xeon).", "r²SCAN relaxation of the glass in our DFT code, 6 runs (115 atoms): 233 to 1,239 s each on 16 vCPUs (AMD EPYC, Intel Xeon).", "levels of the glass in our DFT code, once with HSE06 and twice with dielectric-dependent PBE0, 6 runs (115 atoms): 185 to 329 s each on 16 vCPUs (AMD EPYC).", "melt and quench of the film with PET-MAD, 16 runs (150 atoms): 1,401 to 4,315 s each on 4 vCPUs (AMD EPYC, Intel Xeon).", "relaxation of the sheet on the film with PET-MAD and D3, 16 runs (186 atoms): 376 to 852 s each on 4 vCPUs (AMD EPYC, Intel Xeon).", "r²SCAN+rVV10 relaxation of the stack in our DFT code, 16 runs (186 atoms): 89 to 483 s each on 16 vCPUs (AMD EPYC, Intel Xeon)."]}